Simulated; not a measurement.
{"formula": "ScTaO4", "space_group": "P2/c", "property": "core-level binding energy in X-ray photoemission", "of": {"line": "Sc 2p3/2"}, "method": {"name": "HSE06 without the valence electrons' spin–orbit coupling, with a core electron taken out of one atom in a supercell of 48 atoms, and the valence electrons relaxed (ΔSCF)", "program": "dft", "known_error": "In our tests without moments, this calculation in HSE06 missed 25 measured lines of B to Ti by 0.45 eV on average, mostly on the low side."}, "notes": ["The hole leaves the supercell charged. The DFT code adds 0.54 eV for its periodic images, with the electrons' permittivity of 4.5 to 4.9 that it gives in r²SCAN.", "Counted from the valence band's top, an energy tells as much of that top as of the atom's charge, and a spectrum that is counted from the Fermi level would lie higher.", "The energies are the calculation's own, with no measured line to set their scale. In the supercell, the DFT code's search for a lower state of the electrons was off. Satellites, vibrations and surfaces are left out.", "The remaining notes are on the crystal's structure and ground state.", "In a wide-gap oxide of Ti, V, Nb, Ta, Mo or W, the gap in r²SCAN is typically 0 to 15% below the measured edge of absorption, by our tests."], "caution": "The crystal's structure or ground state is in some doubt; see the notes after the results.", "structure": {"cell": {"a": 4.806, "b": 5.69, "c": 5.111, "beta": 91.41}, "sites": [["Sc", "2e", 0, 0.177, 0.25], ["Ta", "2f", 0.5, 0.6777, 0.25], ["O", "4g", 0.2358, 0.1159, 0.5944], ["O", "4g", 0.2824, 0.3932, 0.0646]], "relaxed_in": "r²SCAN", "starting_structure": "a calculated one from the Materials Project"}, "values": {"binding_energy_from_the_valence_band_top_eV": 398.0, "counted_from": "the valence band's top"}, "ground_state": {"method": "r²SCAN", "program": "dft", "energy_above_hull_meV_per_atom": 0, "magnetic_order": "none"}, "notes_on_the_results": {"notes": ["The same calculation in plain r²SCAN gives 400.97 eV. Part of that difference is the core's own, and alike in all of the element's crystals.", "The remaining notes are on the crystal's structure and ground state.", "Learned potentials relaxed some other structures of this formula and put them higher, and DFT didn't calculate them, so one may still be lower."]}, "run_times": {"this_property": ["HSE06 single point (12 atoms, 32 k-points): 7 s on 16 vCPUs (AMD EPYC).", "r²SCAN DFPT permittivity and Born charges with their ground state (12 atoms, 72 k-points, further k-points of its own for the field's response): 8 s on 16 vCPUs (AMD EPYC).", "pydefect, image-charge correction: 1 s on 4 vCPUs (AMD EPYC).", "HSE06 ΔSCF core-level binding energy from a ground state and a spin-polarised core-hole run (48 atoms, 2×2×2 k-mesh): 5.1 min on 16 vCPUs (AMD EPYC).", "r²SCAN single point (12 atoms, 32 k-points): 5 s on 4 vCPUs (AMD EPYC).", "r²SCAN ΔSCF core-level binding energy from a ground state and a spin-polarised core-hole run (48 atoms, 2×2×2 k-mesh): 19 s on 16 vCPUs (AMD EPYC).", "Together these used 91 vCPU-minutes."]}}